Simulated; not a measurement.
{"formula": "NdPmO2S", "space_group": "P3m1", "property": "refractive index and optical absorption", "method": {"name": "r²SCAN by independent particles, moved to HSE06's gap, without excitons, local fields, phonons or spin–orbit coupling", "program": "our DFT code", "known_error": "We have no test with 4f electrons held in the core, and in our tests on 54 other crystals with direct gaps over 1.2 eV, it missed the refractive index measured below the gap by 3% on average."}, "notes": ["The 4f electrons of Nd and Pm are held in the core, so every transition from or to them is missing, and the real crystal can absorb light below these onsets.", "The onsets share the error of HSE06's gap. In our tests on six semiconductors with 4f electrons in the core, HSE06's gap was narrower than the measured one, mostly an edge of absorption, by 0.35 eV on average and by up to 0.6.", "The remaining notes are on the crystal's structure and ground state.", "Nd and Pm are calculated as trivalent, with their 4f electrons held in the core, so those moments and levels are left out. Their PAW files are pslibrary's, regenerated with an added f projector that was set by agreement with VASP.", "The gap in r²SCAN is usually too narrow, but the 4f levels that are left out, above all Pr's and Tb's, can really lie inside a wide gap, and make the real one narrower still."], "values": {"refractive_index_at_long_wavelengths": 2.18, "electronic_permittivity": 4.75, "refractive_index_at_589_nm": 2.24, "birefringence_at_long_wavelengths": 0.002, "birefringence_at_589_nm": 0.001, "abbe_number": 27, "onset_of_direct_absorption_at_1_per_μm_eV": 4.75, "onset_above_band_gap_eV": 0.81, "onset_of_direct_absorption_at_10_per_μm_eV": 5.14, "direct_absorption_at_589_nm_per_μm": 0, "efficiency_of_an_ideal_solar_cell_0.5_μm_thick_by_direct_absorption_percent": 0.0}, "structure": {"cell": {"a": 3.953, "c": 6.809}, "sites": [["Nd", "1a", 0, 0, 0], ["Pm", "1b", "1/3", "2/3", 0.438], ["O", "1a", 0, 0, 0.3499], ["O", "1b", "1/3", "2/3", 0.0921], ["S", "1c", "2/3", "1/3", 0.7176]], "relaxed_in": "r²SCAN", "starting_structure": "a calculated one from the Open Quantum Materials Database"}, "ground_state": {"method": "r²SCAN", "program": "our DFT code", "energy_above_hull_meV_per_atom": 1, "magnetic_order_without_4f_moments": "none"}, "notes_on_the_results": {"notes": ["Every transition is moved up by 0.64 eV, which makes the least direct gap 4.48 eV, as in HSE06. The band gap in HSE06 is 3.95 eV, and without phonons nothing is absorbed between the two.", "The transition across r²SCAN's least direct gap, at Γ, is weak: its Kane energy 2|p|²/m is 0.07 eV, as a mean over polarisations (0.11 across c and 0.00 along c). That is summed over the 2 transitions within about 0.03 eV of the lowest. The first transition at that point whose mean Kane energy is 1 eV or more lies 0.92 eV higher.", "Some polarisation reaches 1 per μm at 4.70 eV, and at 4.79 eV all of them do, a spread of 0.10 eV. By axis, it is first reached at 4.79 eV across c and 4.70 eV along c.", "Up to 11 eV, the mean ε₂, smoothed by 0.1 eV, has a peak of 11 at 8.2 eV."]}, "run_times": {"this_property": ["Our DFT code, HSE06 single point with band energies (5 atoms, 75 k-points, bands at 3 k-points): 28 s on 16 vCPUs (Intel Xeon).", "Our DFT code, r²SCAN single point with independent-particle optics, 2 runs (5 atoms, 196 k-points): 14 s (1 k-point for the optics, 21 empty bands) and 1.8 min (29 empty bands, k·p interpolation between the k-points) on 4 vCPUs (Intel Xeon).", "Together these used 16 vCPU-minutes."]}}